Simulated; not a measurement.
{"formula": "MoCuAl2", "space_group": "Cmmm", "property": "orbital make-up of the electronic states", "method": {"name": "r²SCAN, with Löwdin's projections of the states", "program": "our DFT code", "known_error": "In our tests on 61 crystals, our DFT code and VASP agreed within 0.05 eV on a centre and 1 point on a share nine times in ten, but another choice of orbitals often changes a share by 10 to 60% of itself, and typically moves a centre by 0.1 eV, or by 0.3 for an early metal's d and 0.7 for a metal's p."}, "notes": ["Our DFT code projects the states on free atoms' orbitals, made orthogonal by Löwdin's method, and our own script averages over energy, so counts and shares are approximate.", "A shell's centre is the mean energy of the middle 80% of its filled states, over all its element's atoms, and its marks are the means around their 10% and 90% points. Its count includes its share of the bonds, so a formally empty shell has one too.", "Energies are from the Fermi level, and states are counted down to −12 eV, or −17 for Mo 4d and Al 3p. A shell may have gaps between its marks, so its centre is a mean and needn't be a level. Weight in a distant band can pull a mark far out, and the centre too.", "Densities of states are of both spins, and are converged to about 5%, except beside narrow peaks and in dips. Those at the Fermi level are averaged over about 0.1 eV, so beside a steep edge they take in its tail.", "The rest of the states lies in shells that aren't named, such as most elements' outer s, or in no orbital, as between the atoms. Most metals' empty p shells aren't projected on, so their neighbours' counts and shares take in part of that weight."], "values": {"filled_shells": {"Mo 4d": {"electrons_per_atom": 5.6, "centre_eV": -2.43, "lower_mark_eV": -5.3, "upper_mark_eV": -0.6}, "Cu 3d": {"electrons_per_atom": 9.7, "centre_eV": -3.67, "lower_mark_eV": -4.7, "upper_mark_eV": -2.4}, "Al 3p": {"electrons_per_atom": 2.2, "centre_eV": -4.02, "lower_mark_eV": -7.8, "upper_mark_eV": -1.3}}, "states_at_the_fermi_level_per_eV_per_atom": 0.36, "mean_states_per_eV_per_atom_in_ranges_from_the_fermi_level": {"−1.5 to 0 eV": 0.47, "−0.3 to 0 eV": 0.35, "0 to 0.3 eV": 0.36, "0 to 1.5 eV": 0.5}, "shares_at_the_fermi_level_percent": {"Mo 4d": 63, "Al 3p": 21, "Cu 3d": 3, "the rest": 13}, "states_at_the_fermi_level_per_eV_per_atom_of_its_element": {"Mo 4d": 0.9, "Cu 3d": 0.048, "Al 3p": 0.15}}, "structure": {"cell": {"a": 5.692, "b": 7.169, "c": 2.799}, "sites": [["Mo", "2a", 0, 0, 0], ["Cu", "2b", 0.5, 0, 0], ["Al", "4f", 0.25, 0.25, 0.5]], "relaxed_in": "r²SCAN", "starting_structure": "a calculated one from the Alexandria database"}, "ground_state": {"method": "r²SCAN", "program": "our DFT code", "energy_above_hull_meV_per_atom": 126, "magnetic_order": "none"}, "notes_on_the_results": {"notes": ["Within 1.5 eV of the Fermi level the density of states, per eV and atom and averaged over about 0.1 eV, is highest (1.10) at −1.35 eV. Within 1.5 eV of the Fermi level it is lowest (0.16) at −0.85 eV."]}, "run_times": {"this_property": ["Our DFT code, r²SCAN single point with density of states (4 atoms, 832 k-points, 5,175-point k-mesh for the density of states): 47 s on 4 vCPUs (Intel Xeon)."]}}